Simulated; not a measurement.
{"formula": "C6H4CuN2O10", "space_group": "C2/c", "property": "relaxed structure and formation energy", "method": {"name": "r²SCAN+rVV10", "program": "dft", "known_error": "On molecular and organic crystals with hydrogen in our tests, none with a Hubbard U, it put 14 formation energies 0.1 eV per atom below their measured enthalpies, and made volumes 5% too small, on average. Its competing phases and elements may have used any of our builds. Put on one zero, their energies agreed within 0.13 meV per atom in nine of ten, but about one magnetic run in fifty ended in another state."}, "notes": ["The hull is built from a list of measured and predicted phases of these elements, in the same method. Most of those were relaxed by a learned potential and then loosely by DFT, which in a few left the potential's cell as it was.", "In our tests the cohesive energies of 22 transition metals missed by 0.4 eV per atom on average, and a compound carries its elements' errors in proportion.", "An organic compound can lie far above the hull and still keep, since its bonds change only over high barriers.", "The groups are judged by their atoms' distances, and leave out bonds to metals.", "A label such as C1 counts that element's sites, in the structure's order.", "The formation energy is relative to fcc Cu, graphite, O₂ molecules, N₂ molecules and H₂ molecules.", "Our list of phases has no other structure of this formula, so none was compared.", "r²SCAN binds monovalent Cu in oxides too weakly against divalent Cu and the metal, by about 0.1 eV for each Cu atom in our test against measurement. So it makes Cu₂O unstable against CuO and Cu, though the real one is stable.", "Without a U, the gap in r²SCAN+rVV10 of a compound with moments on an open d shell can be several times too narrow.", "r²SCAN+rVV10 can choose the wrong magnetic order, or give one to a crystal that really has none."], "caution": "Some of these results are doubtful; see the notes after them.", "structure": {"cell": {"a": 16.234, "b": 6.501, "c": 9.513, "beta": 118.61}, "sites": [["Cu", "4e", 0, -0.0076, 0.25], ["C", "8f", 0.1527, 0.228, 0.4634], ["C", "8f", 0.1882, 0.1489, 0.3499], ["C", "8f", 0.2165, 0.3217, 0.6076], ["O", "8f", 0.0571, 0.227, 0.9112], ["O", "8f", 0.0682, 0.196, 0.4219], ["O", "8f", 0.1077, 0.4631, 0.6695], ["O", "8f", 0.1294, 0.0592, 0.2279], ["O", "8f", 0.2401, 0.3559, 0.8624], ["N", "8f", 0.186, 0.3832, 0.7197], ["H", "8f", 0.0088, 0.3176, 0.9095], ["H", "8f", 0.0926, 0.1774, 0.0212]], "relaxed_in": "r²SCAN+rVV10", "before_relaxation": {"source": "a measured one from the Crystallography Open Database", "space_group": "C2/c", "cell": {"a": 16.214, "b": 6.841, "c": 9.661, "beta": 118.76}, "sites": [["Cu", "4e", 0, 0.0012, 0.25], ["C", "8f", 0.1533, 0.2277, 0.4697], ["C", "8f", 0.1881, 0.1448, 0.3586], ["C", "8f", 0.2186, 0.322, 0.6073], ["O", "8f", 0.0523, 0.2149, 0.912], ["O", "8f", 0.0689, 0.1985, 0.429], ["O", "8f", 0.1151, 0.4706, 0.673], ["O", "8f", 0.129, 0.0487, 0.2439], ["O", "8f", 0.2447, 0.3586, 0.8611], ["N", "8f", 0.1878, 0.3904, 0.7222], ["H", "8f", 0.009, 0.264, 0.94], ["H", "8f", 0.106, 0.185, 0.004]]}}, "values": {"formation_energy_eV_per_atom": -0.563, "energy_above_hull_meV_per_atom": 464, "cohesive_energy_eV_per_atom": 4.82, "band_gap_eV": 1.13, "gap_is_direct": false, "least_direct_gap_eV": 1.16, "density_g_per_cm3": 2.47, "volume_Å3_per_atom": 9.58, "magnetic_order": "ferromagnetic", "kind_of_order_is_decided_in_this_method": false, "net_moment_μB_per_formula_unit": 1.0, "covalent_groups_of_non_metals_per_formula_unit": {"C6N2O8": 1, "H2O": 2}, "dimensions_of_bonding": 1, "is_polar": false, "nearest_neighbours_Å": {"O–H": 0.97, "O–N": 1.23, "C–O": 1.24, "C–C": 1.4, "Cu–O": 1.97}, "neighbours": {"Cu": "6 O (2 at 1.97, 2 at 1.98 and 2 at 2.25 Å) [CuO₆ octahedron, uneven bonds, angles 77 to 100°]", "C1 and C2": "1 O at 1.24 to 1.25 Å and 2 C at 1.40 to 1.54 Å", "C3": "2 C at 1.40 and 1.41 Å and 1 N at 1.43 Å", "O1": "2 H at 0.97 and 0.98 Å (106° apart) and 1 Cu at 1.97 Å", "O2": "1 C at 1.25 Å and 1 Cu at 1.98 Å (C–O–Cu 118°)", "O3 and O5": "1 N at 1.23 to 1.24 Å", "O4": "1 C at 1.24 Å and 1 Cu at 2.25 Å (C–O–Cu 110°)", "N": "2 O at 1.23 and 1.24 Å (123° apart) and 1 C at 1.43 Å", "H1 and H2": "1 O at 0.97 to 0.98 Å, facing 1 O at 1.92 Å (O–H···O 160 to 165°)"}, "lowest_mixture_of_other_formulas": [{"formula": "CO2", "space_group": "Pa-3", "share_of_atoms": 0.457, "formation_energy_eV_per_atom": -1.384, "structure_is_from": "the Materials Project"}, {"formula": "C3H3O3N3", "space_group": "C2/c", "share_of_atoms": 0.261, "formation_energy_eV_per_atom": -0.711, "structure_is_from": "the Materials Project"}, {"formula": "NH4HCO3", "space_group": "Pccn", "share_of_atoms": 0.217, "formation_energy_eV_per_atom": -0.965, "structure_is_from": "the Materials Project"}, {"formula": "Cu", "share_of_atoms": 0.043}, {"formula": "C", "share_of_atoms": 0.022}], "energy_above_that_mixture_meV_per_atom": 464}, "measured": ["Measured at an unlisted temperature: a = 16.214 Å, b = 6.841 Å, c = 9.661 Å and β = 118.76° (CrystEngComm, 2019; COD 7232567). The relaxed volume is 6.2% smaller. In the measured cell, the relaxed fractional coordinates put every atom but H within 0.18 Å of its measured place, and every H within 0.47 Å. A measured place of H is often rough, above all where it was found with X-rays, which hardly see H and put it too near the atom that it is bonded to. One N atom's 2 nearest O in the measured crystal lie at a mean of 1.20 Å, and in the relaxed one the same atoms lie at a mean of 1.23 Å. Either the calculation or the measurement may be at fault, since published coordinates are often much less sure than the cell.", "Measured: volume 10.21 Å³/atom (293 K, diffraction)."], "notes_on_the_results": {"notes": ["DFT reaches this structure both by itself and after a learned potential has taken the relaxation's first steps. No distortion of lower symmetry was looked for, except any that an order of spins or orbitals brings, so the crystal may be unstable against one.", "The lowest orders that were compared lie within 1 meV per magnetic atom of each other, so in this method the crystal would order only below about 10 K, if at all, unless other pairs of spins couple more strongly.", "Its volume ends 6% smaller than in the measured structure from which it began. The calculation leaves out thermal and zero-point expansion.", "The strongest bonds, judged by their lengths, form chains, and the shortest contact between those is O–H at 1.92 Å. Between atoms other than H it is O–O at 2.84 Å.", "The magnetic order is undecided, since the lowest states are too close to rank with confidence.", "The band gap is indirect, from Γ to the zone-boundary point k = (1, 0, 0). Both edges of the gap belong to the minority spin. The least direct gap within one spin lies at the zone-boundary point k = (1, 0, 0). Here k is in the reciprocal axes of the conventional cell."]}, "run_times": {"relaxation_and_ground_state": ["The learned potential PET-MAD, first guess at the structure, which DFT may not use (46 atoms): 27 s on 4 vCPUs (AMD EPYC).", "r²SCAN+rVV10 single point, 14 runs: from 6 s (46 atoms, 16 k-points, light settings) to 17 s (92 atoms, 8 k-points, spin-polarised, light settings) on 16 vCPUs (AMD EPYC), summing to 2.9 min.", "r²SCAN+rVV10 relaxation, 7 runs (spin-polarised): from 30 s (46 atoms, 100 k-points, 2 steps) to 1.7 min (92 atoms, 50 k-points, 2 steps) on 16 vCPUs (AMD EPYC), summing to 5.7 min.", "r²SCAN+rVV10 single point with band energies, 2 runs (46 atoms, 100 k-points, spin-polarised): 35 s (bands at 31 k-points) and 65 s (bands at 75 k-points) on 16 vCPUs (AMD EPYC).", "Together these used 2.8 vCPU-hours."]}}